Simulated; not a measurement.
{"formula": "V5Ge3", "space_group": "P6_3/mcm", "property": "surface energy and work function", "of": {"face": "(1 0 -1 1)", "terminations": ["2 V, with Ge at 0.53 Å beneath it as cut", "Ge, with V at 0.13 Å, VGe at 0.46 Å, V at 0.77 Å, Ge at 0.88 Å, 2 V at 1.43 Å and Ge at 1.99 Å beneath it as cut"]}, "method": {"name": "r²SCAN on a slab", "program": "dft"}, "notes": ["Those differ slightly, which adds to the error of any difference between the runs, and can by itself fail a check.", "The cut breaks 30.8 V–V (2.49 to 3.18 Å) and 29.1 V–Ge (2.48 to 2.70 Å) bonds per nm², for the two new faces together.", "The slab's two sides differ, so its energy and stress are their means, and any pair of numbers is in the order of the terminations.", "The slab is bare and stoichiometric. A learned potential (PET-OMat) chose its cut and starting positions, from which r²SCAN relaxed it, with its middle held.", "The remaining notes are on the crystal's structure and ground state.", "A real form can lie above another if it is made at high pressure or temperature. DFT can also misrank two forms, as r²SCAN puts rutile above anatase, and hcp Co above bcc.", "r²SCAN can give a metal moments that are too large, or that the real one lacks, and can choose the wrong order."], "caution": "Some of these results are doubtful; see the notes after them.", "structure": {"cell": {"a": 7.296, "c": 4.973}, "sites": [["V", "4d", "1/3", "2/3", 0], ["V", "6g", 0.2503, 0, 0.25], ["Ge", "6g", 0.6103, 0, 0.25]], "relaxed_in": "r²SCAN", "starting_structure": "a calculated one from the Materials Project", "slab": {"atoms": 48, "thickness_A": 11.8, "surface_cell": {"a": 7.29, "b": 8.8, "gamma": 114.4}}}, "values": {"mean_surface_energy_J_per_m2": null, "work_function_eV": null}, "ground_state": {"method": "r²SCAN", "program": "dft", "energy_above_hull_meV_per_atom": 39, "magnetic_order": "ferrimagnetic"}, "notes_on_the_results": {"notes": ["The slab, or the cell that it's set against, may not have kept the crystal's state of spins and orbitals. So its figures are unreliable, and none is given as a value.", "The remaining notes are on the crystal's structure and ground state.", "The crystal lies 39 meV per atom above another structure of this formula, one from the Materials Project in space group I4/mcm.", "A non-collinear magnetic order, of which none was calculated, is likely to be lower.", "In its magnetic order, a distortion strains the crystal by up to 0.6% and shifts atoms by up to 0.03 Å, which is averaged out in the structure that is given."], "on_the_method": {"known_error": "None applies, since it gives no value."}}, "run_times": {"this_property": ["The learned potential PET-OMat, first guess at the structure, which DFT may not use (16 atoms): 12 s on 4 vCPUs (AMD EPYC).", "The learned potential PET-OMat, screening and relaxations of candidate slabs, 3 runs (at most 96 atoms): from 71 s (1 face) to 5.1 min (11 faces) on 16 vCPUs, summing to 8.0 min.", "r²SCAN relaxation in a fixed cell, with its SCF unconverged, 2 runs (48 atoms, 25 k-points, spin-polarised, cell with vacuum): 30 min and 52 min (2 steps) on 16 vCPUs (AMD EPYC).", "r²SCAN relaxation in a fixed cell, 2 runs (48 atoms, 25 k-points, spin-polarised, cell with vacuum): 1.8 h (9 steps) and 4.9 h (11 steps) on 32 vCPUs.", "r²SCAN relaxation in a fixed cell, 3 runs (48 atoms, 25 k-points, spin-polarised, cell with vacuum): from 26 min to 55 min (both of those: 5 steps) on 16 vCPUs (AMD EPYC), summing to 2.1 h.", "r²SCAN single point, 9 runs (spin-polarised): from 72 s (16 atoms, 896 k-points) to 5.1 min (48 atoms, 64 k-points, cell with vacuum) on 16 vCPUs (AMD EPYC), summing to 28 min.", "r²SCAN relaxation in a fixed cell, 2 runs (spin-polarised, cell with vacuum): 3.1 min (32 atoms, 40 k-points, 8 steps) and 4.6 min (48 atoms, 25 k-points, 10 steps) on 16 vCPUs (AMD EPYC).", "r²SCAN single point (48 atoms, 56 k-points, spin-polarised, cell with vacuum): 65 min on 16 vCPUs (AMD EPYC).", "Together these used 298 vCPU-hours.", "These runs were for 7 cuts of its faces together."]}}